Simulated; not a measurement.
{"formula": "NiV9O15", "space_group": "P-1", "property": "relaxed structure and formation energy", "method": {"name": "r²SCAN+U (U = 2.4 eV on Ni and 1 eV on V)", "program": "dft", "known_error": "On oxides and halides with a U in our tests, it missed measured formation enthalpies by 0.03 eV per atom and volumes by 1% on average. Its competing phases and elements may have used any of our builds. Put on one zero, their energies agreed within 0.13 meV per atom in nine of ten, but about one magnetic run in fifty ended in another state."}, "notes": ["A learned potential took the relaxation's first steps, and DFT finished it. No distortion of lower symmetry was looked for, except any that an order of spins or orbitals brings, so the crystal may be unstable against one.", "The hull is built from a list of measured and predicted phases of these elements, in the same method. Most of those were relaxed by a learned potential and then loosely by DFT, which in a few left the potential's cell as it was.", "The energies of the metals with a U, and of O₂, F₂ and Cl₂, each have a shift that is fitted to measured formation enthalpies.", "The states at the Fermi level are averaged over about 0.1 eV.", "A label such as V1 counts that element's sites, in the structure's order.", "The formation energy is relative to Ni's fitted energy, V's fitted energy and O₂'s fitted energy.", "r²SCAN+U can choose the wrong magnetic order, or give one to a crystal that really has none."], "caution": "Some of these results are doubtful; see the notes after them.", "structure": {"cell": {"a": 7.411, "b": 8.69, "c": 8.937, "alpha": 80.84, "beta": 71.94, "gamma": 66.97}, "sites": [["Ni", "2i", 0.1673, 0.2418, 0.2193], ["V", "2i", 0.0334, 0.1595, 0.9787], ["V", "2i", 0.0636, 0.038, 0.6173], ["V", "2i", 0.1307, 0.3594, 0.5754], ["V", "2i", 0.2299, 0.5605, 0.1807], ["V", "2i", 0.2673, 0.4435, 0.8217], ["V", "2i", 0.3287, 0.7615, 0.7816], ["V", "2i", 0.37, 0.6408, 0.4215], ["V", "2i", 0.4313, 0.9611, 0.3773], ["V", "2i", 0.4765, 0.8387, 0.0157], ["O", "2i", 0.0729, 0.3411, 0.8195], ["O", "2i", 0.0839, 0.9889, 0.8366], ["O", "2i", 0.0951, 0.6773, 0.8431], ["O", "2i", 0.1091, 0.4216, 0.3621], ["O", "2i", 0.1108, 0.7273, 0.3643], ["O", "2i", 0.1272, 0.0578, 0.3774], ["O", "2i", 0.272, 0.7382, 0.0235], ["O", "2i", 0.292, 0.0732, 0.0309], ["O", "2i", 0.2948, 0.3866, 0.0335], ["O", "2i", 0.3098, 0.1201, 0.5608], ["O", "2i", 0.3102, 0.8169, 0.5639], ["O", "2i", 0.3282, 0.462, 0.5773], ["O", "2i", 0.4788, 0.1374, 0.2236], ["O", "2i", 0.4835, 0.4786, 0.2411], ["O", "2i", 0.4885, 0.7839, 0.24]], "relaxed_in": "r²SCAN+U (U = 2.4 eV on Ni and 1 eV on V)", "before_relaxation": {"source": "a calculated one from the Materials Project", "space_group": "P-1", "cell": {"a": 7.534, "b": 8.821, "c": 9.094, "alpha": 80.76, "beta": 71.81, "gamma": 67.02}, "sites": [["Ni", "2i", 0.1632, 0.2414, 0.224], ["V", "2i", 0.0321, 0.16, 0.9797], ["V", "2i", 0.0668, 0.0388, 0.62], ["V", "2i", 0.1306, 0.3608, 0.5764], ["V", "2i", 0.2312, 0.5588, 0.1785], ["V", "2i", 0.2676, 0.4423, 0.8222], ["V", "2i", 0.3305, 0.76, 0.7802], ["V", "2i", 0.368, 0.6411, 0.4207], ["V", "2i", 0.4305, 0.9611, 0.377], ["V", "2i", 0.4772, 0.841, 0.0144], ["O", "2i", 0.0721, 0.3398, 0.8217], ["O", "2i", 0.0866, 0.9834, 0.8388], ["O", "2i", 0.0939, 0.6784, 0.8414], ["O", "2i", 0.111, 0.4221, 0.3619], ["O", "2i", 0.1105, 0.7228, 0.3617], ["O", "2i", 0.1302, 0.0563, 0.381], ["O", "2i", 0.2743, 0.7392, 0.0232], ["O", "2i", 0.2911, 0.074, 0.0323], ["O", "2i", 0.2958, 0.3857, 0.035], ["O", "2i", 0.3115, 0.1218, 0.5609], ["O", "2i", 0.3119, 0.816, 0.5609], ["O", "2i", 0.3281, 0.4618, 0.5788], ["O", "2i", 0.4804, 0.1356, 0.2216], ["O", "2i", 0.4875, 0.4781, 0.2415], ["O", "2i", 0.4899, 0.7835, 0.2367]]}}, "values": {"formation_energy_eV_per_atom": -2.402, "energy_above_hull_meV_per_atom": 16, "band_gap_eV": 0.0, "states_at_fermi_level_per_eV_per_atom": 0.21, "unenhanced_sommerfeld_coefficient_mJ_per_K2_per_mol_of_atoms": 0.49, "density_g_per_cm3": 5.0, "volume_Å3_per_atom": 10.06, "magnetic_order": "ferrimagnetic", "kind_of_order_is_decided_in_this_method": false, "net_moment_μB_per_formula_unit": 15.0, "dimensions_of_bonding": 3, "is_polar": false, "nearest_neighbours_Å": {"V–O": 1.89, "Ni–O": 2.01}, "neighbours": {"Ni": "6 O at 2.01 to 2.14 Å [NiO₆ octahedron, angles 79 to 101°]", "V1, V2, V3, V4, V5, V6, V7, V8 and V9": "6 O at 1.89 to 2.11 Å [VO₆ octahedron, uneven bonds, angles 78 to 103°]", "O1, O2, O5, O7, O10, O11, O12, O14 and O15": "4 V at 1.94 to 2.11 Å", "O3, O4 and O6": "3 V at 1.89 to 2.07 Å and 1 Ni at 2.01 to 2.02 Å", "O8, O9 and O13": "3 V at 1.93 to 2.05 Å and 1 Ni at 2.13 to 2.14 Å"}, "shortest_distances_of_other_pairs_Å": {"Ni–V": 2.73, "V–V": 2.78}, "lowest_mixture_of_other_formulas": [{"formula": "V3O5", "space_group": "P-1", "share_of_atoms": 0.96, "formation_energy_eV_per_atom": -2.519, "structure_is_from": "the Materials Project"}, {"formula": "Ni", "share_of_atoms": 0.04}], "energy_above_that_mixture_meV_per_atom": 16}, "notes_on_the_results": {"notes": ["Through its 6 O, Ni shares a face with 1 V, edges with 3 V, and corners with 9 V. Through its 6 O, each V shares faces with 0 to 1 Ni and 0 to 1 V, edges with 0 to 1 Ni and 2 to 3 V, and corners with 0 to 2 Ni and 7 to 9 V (V–O–V 120 to 135°).", "No other structure of this formula was found to lie lower.", "The lowest calculated mixture of competing phases rests on the fitted energy of Ni, with which that metal's compounds are usually off by 0.1 eV for each of its atoms, and seldom by over 0.3. Alloys and other metal-rich compounds of Ni are left out in r²SCAN+U, and one of them might lower the mixture.", "The magnetic order is undecided, since the lowest states are too close to rank with confidence.", "Occupations of the d shells' natural orbitals, out of 1 for each spin, with U = 2.4 eV on Ni and 1 eV on V: Ni, majority 1.00, 0.99 × 4 and minority 0.99 × 3, 0.18, 0.17; V1, majority 0.94, 0.92, 0.29, 0.25, 0.19 and minority 0.22, 0.20, 0.10, 0.08, 0.07; V2, majority 0.96, 0.73, 0.30, 0.28, 0.23 and minority 0.24, 0.23, 0.11, 0.10, 0.08; V3, majority 0.95, 0.93, 0.28, 0.25, 0.18 and minority 0.22, 0.20, 0.10, 0.08 × 2. Other sites are left out.", "The electrons with a U may settle in several states, and this is the lowest that a search found in this cell.", "The crystal comes out as a metal with its U, which suits insulators: a U favours moments, and an order of charges or orbitals that would open a gap can be missed."]}, "run_times": {"relaxation_and_ground_state": ["The learned potential PET-OMat, first guess at the structure, which DFT may not use (50 atoms): 9 s on 4 vCPUs (Intel Xeon).", "r²SCAN+U single point, 59 runs: from 17 s (50 atoms, 12 k-points, spin-polarised, light settings) to 13 min (50 atoms, 240 k-points, spin-polarised) on 16 vCPUs (AMD EPYC), summing to 2.8 h.", "r²SCAN+U single point (50 atoms, 3×3×3 k-mesh, spin-polarised): 2.1 min on 4 vCPUs (Intel Xeon 6975P-C).", "r²SCAN+U single point (50 atoms, 210 k-points, spin-polarised): 10 s on one H100 GPU.", "r²SCAN+U search for the lowest filling of the orbitals, 2 runs (50 atoms, 8 k-points, spin-polarised, light settings): 41 s to 4.4 min each on 16 vCPUs.", "r²SCAN+U relaxation, 6 runs (spin-polarised): from 2.9 min (50 atoms, 80 k-points, 7 steps) to 38 min (100 atoms, 40 k-points, 24 steps) on 16 vCPUs (AMD EPYC), summing to 2.2 h.", "r²SCAN+U single point with band energies, 4 runs (50 atoms, 240 k-points, spin-polarised): from 4.0 min (bands at 15 k-points) to 7.1 min (bands at 137 k-points) on 16 vCPUs (AMD EPYC), summing to 22 min.", "Together these used 86 vCPU-hours and 10 s of an H100."]}}